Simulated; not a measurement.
{"formula": "CsGa3(SeO3)2F6", "space_group": "P6_3mc", "property": "effective masses", "method": {"name": "r²SCAN without spin–orbit coupling or phonons, as the bare bands' conductivity masses, averaged over each edge's carriers at 300 K", "program": "The DFT code and BoltzTraP2 26.3.1"}, "notes": ["A carrier's mass is the harmonic mean over directions.", "The distance to the next band is the least at one k-point, among the states within 0.1 eV of the edge.", "A density-of-states mass gives the effective density of states at 300 K, and can lie under the conductivity mass where a band isn't parabolic.", "Values are capped at 50 mₑ. A heavier mass is only rough, and the interpolation's noise can make it far too light.", "Coordinates of k are in the reciprocal axes of the conventional cell.", "The remaining notes are on the crystal's structure and ground state.", "The gap in r²SCAN is typically 20 to 30% too narrow, by our tests."], "caution": "Some of these results are doubtful; see the notes after them.", "structure": {"cell": {"a": 7.209, "c": 11.925}, "sites": [["Cs", "2b", "1/3", "2/3", 0.0001], ["Ga", "6c", 0.1663, 0.8337, 0.3061], ["Se", "2a", 0, 0, 0.094], ["Se", "2b", "1/3", "2/3", 0.5197], ["O", "6c", 0.1239, 0.8761, 0.1544], ["O", "6c", 0.2094, 0.7906, 0.4602], ["F", "6c", 0.1269, 0.8731, 0.8456], ["F", "6c", 0.4598, 0.5402, 0.2705]], "relaxed_in": "r²SCAN", "starting_structure": "a measured one from the Crystallography Open Database"}, "values": {"electron_mass_mₑ": 4.7, "electron_masses_by_direction_mₑ": {"in the ab plane": 3.9, "along c": 7.5}, "electron_density_of_states_mass_mₑ": 11, "effective_density_of_conduction_states_at_300_K_per_cm3": 9.5e+20, "conduction_bottom_at": "near k = (0.5, 0, 0.33)", "distance_to_the_next_conduction_band_eV": 0.0, "hole_mass_mₑ": 16, "hole_masses_by_direction_mₑ": {"in the ab plane": 11, "along c": "over 50"}, "hole_density_of_states_mass_mₑ": 13, "effective_density_of_valence_states_at_300_K_per_cm3": 1.1e+21, "valence_top_at": "Γ", "distance_to_the_next_valence_band_eV": 0.0}, "ground_state": {"method": "r²SCAN", "program": "dft", "energy_above_hull_meV_per_atom": 0, "magnetic_order": "none"}, "notes_on_the_results": {"notes": ["Holes, whose edge lies at Γ: 11.4 mₑ in the ab plane and 68 along c, with a harmonic mean of 15.7. Their density-of-states mass, with all bands and valleys, is 12.5 mₑ. At the edge's own wavevector, the next band lies 0.04 eV lower. Among the states within 0.1 eV of the edge, that vertical distance falls to zero.", "HSE06 puts the valence top at K, so the holes' masses may differ from these."], "on_the_method": {"known_error": "We have no test on bands as narrow as its electrons' and holes', whose masses depend strongly on the functional, and whose real carriers often hop as small polarons."}}, "run_times": {"this_property": ["r²SCAN single point with band energies, 5 runs (36 atoms, 32 k-points): from 21 s (bands at 21 k-points) to 3.3 min (bands at 320 k-points) on 16 vCPUs (AMD EPYC), summing to 8.3 min.", "r²SCAN single point with band energies (36 atoms, 32 k-points, bands at 1 k-point): 28 s on 4 vCPUs (AMD EPYC).", "BoltzTraP2, band interpolation and Boltzmann transport (36 atoms, 15 bands, 129 irreducible k-points): 7 s on 4 vCPUs (AMD EPYC).", "Together these used 2.3 vCPU-hours."]}}